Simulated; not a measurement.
{"formula": "NaSrPaO4", "space_group": "Imma", "property": "effective masses", "method": {"name": "r²SCAN without spin–orbit coupling or phonons, as the bare bands' conductivity masses, averaged over each edge's carriers at 300 K", "program": "The DFT code and BoltzTraP2 26.3.1"}, "notes": ["A carrier's mass is the harmonic mean over directions.", "The distance to the next band is the least at one k-point, among the states within 0.1 eV of the edge.", "In reality an actinide's 5f bands are much changed by spin–orbit coupling and by correlation, which are left out, so the figures for any edge that is made of them are only a rough guide.", "Coordinates of k are in the reciprocal axes of the conventional cell.", "The remaining notes are on the crystal's structure and ground state.", "Few compounds of Pa have been made, so a missing competing phase is likelier than usual.", "Where empty 5f levels set the gap, that in r²SCAN can be far narrower than a hybrid functional's, and we haven't tested it against measurement.", "With spin–orbit coupling a gap in r²SCAN is usually too narrow, so it needn't be nearer the real one than the gap without."], "caution": "Some of these results are doubtful; see the notes after them.", "values": {"electron_mass_mₑ": 7.7, "electron_masses_by_direction_mₑ": {"along a": 3.3, "along c": 21, "along b": 23}, "electron_density_of_states_mass_mₑ": 7.4, "effective_density_of_conduction_states_at_300_K_per_cm3": 5e+20, "conduction_bottom_at": "zone-boundary point k = (0, 0, 1)", "distance_to_the_next_conduction_band_eV": 0.19, "hole_mass_mₑ": 5.8, "hole_masses_by_direction_mₑ": {"along c": 3.4, "along b": 7.1, "along a": 12}, "hole_density_of_states_mass_mₑ": 8.7, "effective_density_of_valence_states_at_300_K_per_cm3": 6.4e+20, "valence_top_at": "zone-boundary point k = (0.5, 0, 0.5)", "distance_to_the_next_valence_band_eV": 0.16}, "structure": {"cell": {"a": 7.135, "b": 7.158, "c": 10.124}, "sites": [["Na", "4e", 0, 0.25, 0.5957], ["Sr", "4a", 0, 0, 0], ["Pa", "4c", 0.25, 0.25, 0.25], ["O", "8h", 0, 0.0556, 0.2454], ["O", "8i", 0.2347, 0.25, 0.0444]], "relaxed_in": "r²SCAN", "starting_structure": "a calculated one from the Alexandria database"}, "ground_state": {"method": "r²SCAN", "program": "dft", "energy_above_hull_meV_per_atom": 93, "magnetic_order": "none"}, "notes_on_the_results": {"notes": ["HSE06 puts the conduction bottom at Γ, so the electrons' masses may differ from these.", "With spin–orbit coupling the valence top is at Γ, so the holes' masses may differ from these."], "on_the_method": {"known_error": "We have no test on bands as narrow as its electrons' and holes', whose masses depend strongly on the functional, and whose real carriers often hop as small polarons."}}, "run_times": {"this_property": ["r²SCAN single point with band energies (14 atoms, 48 k-points, bands at 38 k-points): 28 s on 4 vCPUs (Intel Xeon).", "r²SCAN single point with band energies, 4 runs (14 atoms, 48 k-points): from 12 s (bands at 141 k-points) to 26 s (bands at 320 k-points) on 16 vCPUs (Intel Xeon), summing to 86 s.", "BoltzTraP2, band interpolation and Boltzmann transport (14 atoms, 8 bands, 383 irreducible k-points): 5 s on 4 vCPUs (AMD EPYC).", "Together these used 25 vCPU-minutes."]}}